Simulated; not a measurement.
{"series": "Responses to fields and strains: GaN with n As on anion sites, in a cell of 48 formula units, stress-free", "what_changes": "the number n", "about": "These values are gathered from the members' own records, and the series may have further members that aren't given here. A pair of members is compared in the methods that have both. The methods disagree on it if two put it in opposite orders, each by more than any stated margin, and it's otherwise too close to tell if one is within that margin. Signs are counted likewise. A percentage is null where the mean size is within the margin. Agreement between methods doesn't show that they're right.", "quantities": [{"quantity": "the wurtzite phase's static permittivity along c", "methods_and_checks": ["DFT, for one domain at 0 K, from structures that the learned potential PET-MAD proposed. Each functional has its own relaxations. Against measurements, the static permittivity of stress-free cells in r²SCAN+rVV10 had errors of +0 to +1% (2 values) in GaN."], "members": [{"member": "n = 0 (Ga48N48)", "r²SCAN+rVV10": 10.54, "r²SCAN": 10.63, "PBEsol": 11.19, "LDA": 10.7, "HSE06": 10.28}, {"member": "n = 1 (Ga48N47As)", "r²SCAN+rVV10": 10.83, "r²SCAN": 10.92, "PBEsol": 11.54, "LDA": 11.03, "HSE06": 10.55}, {"member": "n = 2 (Ga48N46As2)", "r²SCAN+rVV10": 11.36, "r²SCAN": 11.43, "PBEsol": 12.2, "LDA": 11.67, "HSE06": 11.04}, {"member": "n = 4 (Ga48N44As4)", "r²SCAN+rVV10": 12.04, "r²SCAN": 12.11, "PBEsol": 13.05, "LDA": 12.48, "HSE06": 11.68}], "agreement": {"margin": 0.05, "all methods": {"on_each_member's_sign": {"agree": 4, "disagree": 0}, "on_each_pair's_order": {"agree": 6, "disagree": 0}}, "r²SCAN against r²SCAN+rVV10": {"on_each_member's_sign": {"agree": 4, "disagree": 0}, "on_each_pair's_order": {"agree": 6, "disagree": 0}, "mean_difference": 0.08, "mean_absolute_difference_as_percent_of_the_mean_size": 0.7, "mean_absolute_difference_in_changes_between_members_as_percent_of_their_mean_size": 1.6}, "PBEsol against r²SCAN+rVV10": {"on_each_member's_sign": {"agree": 4, "disagree": 0}, "on_each_pair's_order": {"agree": 6, "disagree": 0}, "mean_difference": 0.803, "mean_absolute_difference_as_percent_of_the_mean_size": 7.2, "mean_absolute_difference_in_changes_between_members_as_percent_of_their_mean_size": 24.1}, "LDA against r²SCAN+rVV10": {"on_each_member's_sign": {"agree": 4, "disagree": 0}, "on_each_pair's_order": {"agree": 6, "disagree": 0}, "mean_difference": 0.278, "mean_absolute_difference_as_percent_of_the_mean_size": 2.5, "mean_absolute_difference_in_changes_between_members_as_percent_of_their_mean_size": 18.9}, "HSE06 against r²SCAN+rVV10": {"on_each_member's_sign": {"agree": 4, "disagree": 0}, "on_each_pair's_order": {"agree": 6, "disagree": 0}, "mean_difference": -0.305, "mean_absolute_difference_as_percent_of_the_mean_size": 2.7, "mean_absolute_difference_in_changes_between_members_as_percent_of_their_mean_size": 6.8}}}, {"quantity": "the wurtzite phase's e33, in C/m²", "methods_and_checks": ["DFT, for one domain at 0 K, from structures that the learned potential PET-MAD proposed. Each functional has its own relaxations. This quantity wasn't checked against measurements in GaN."], "members": [{"member": "n = 0 (Ga48N48)", "r²SCAN+rVV10": 0.79, "r²SCAN": 0.73, "PBEsol": 0.75, "LDA": 0.81, "HSE06": 0.77}, {"member": "n = 1 (Ga48N47As)", "r²SCAN+rVV10": 0.75, "r²SCAN": 0.69, "PBEsol": 0.71, "LDA": 0.77, "HSE06": 0.73}, {"member": "n = 2 (Ga48N46As2)", "r²SCAN+rVV10": 0.79, "r²SCAN": 0.73, "PBEsol": 0.76, "LDA": 0.82, "HSE06": 0.76}, {"member": "n = 4 (Ga48N44As4)", "r²SCAN+rVV10": 0.76, "r²SCAN": 0.69, "PBEsol": 0.74, "LDA": 0.8, "HSE06": 0.73}], "agreement": {"margin": 0.015, "all methods": {"on_each_member's_sign": {"agree": 4, "disagree": 0}, "on_each_pair's_order": {"agree": 3, "disagree": 0, "too_close_to_tell": 3}}, "r²SCAN against r²SCAN+rVV10": {"on_each_member's_sign": {"agree": 4, "disagree": 0}, "on_each_pair's_order": {"agree": 4, "disagree": 0, "too_close_to_tell": 2}, "mean_difference": -0.0625, "mean_absolute_difference_as_percent_of_the_mean_size": 8.1, "mean_absolute_difference_in_changes_between_members_as_percent_of_their_mean_size": 20.0}, "PBEsol against r²SCAN+rVV10": {"on_each_member's_sign": {"agree": 4, "disagree": 0}, "on_each_pair's_order": {"agree": 3, "disagree": 0, "too_close_to_tell": 3}, "mean_difference": -0.0325, "mean_absolute_difference_as_percent_of_the_mean_size": 4.2, "mean_absolute_difference_in_changes_between_members_as_percent_of_their_mean_size": 46.7}, "LDA against r²SCAN+rVV10": {"on_each_member's_sign": {"agree": 4, "disagree": 0}, "on_each_pair's_order": {"agree": 3, "disagree": 0, "too_close_to_tell": 3}, "mean_difference": 0.0275, "mean_absolute_difference_as_percent_of_the_mean_size": 3.6, "mean_absolute_difference_in_changes_between_members_as_percent_of_their_mean_size": 46.7}, "HSE06 against r²SCAN+rVV10": {"on_each_member's_sign": {"agree": 4, "disagree": 0}, "on_each_pair's_order": {"agree": 4, "disagree": 0, "too_close_to_tell": 2}, "mean_difference": -0.025, "mean_absolute_difference_as_percent_of_the_mean_size": 3.2, "mean_absolute_difference_in_changes_between_members_as_percent_of_their_mean_size": 26.7}}}, {"quantity": "the wurtzite phase's d33 with its plane clamped, in pm/V", "methods_and_checks": ["DFT, for one domain at 0 K, from structures that the learned potential PET-MAD proposed. Each functional has its own relaxations. This quantity wasn't checked against measurements in GaN."], "members": [{"member": "n = 0 (Ga48N48)", "r²SCAN+rVV10": 1.96, "r²SCAN": 1.82, "PBEsol": 1.96, "LDA": 1.98, "HSE06": 1.92}, {"member": "n = 1 (Ga48N47As)", "r²SCAN+rVV10": 1.91, "r²SCAN": 1.77, "PBEsol": 1.91, "LDA": 1.94, "HSE06": 1.87}, {"member": "n = 2 (Ga48N46As2)", "r²SCAN+rVV10": 2.06, "r²SCAN": 1.92, "PBEsol": 2.1, "LDA": 2.12, "HSE06": 2.0}, {"member": "n = 4 (Ga48N44As4)", "r²SCAN+rVV10": 2.07, "r²SCAN": 1.91, "PBEsol": 2.15, "LDA": 2.16, "HSE06": 1.98}], "agreement": {"margin": 0.05, "all methods": {"on_each_member's_sign": {"agree": 4, "disagree": 0}, "on_each_pair's_order": {"agree": 4, "disagree": 0, "too_close_to_tell": 2}}, "r²SCAN against r²SCAN+rVV10": {"on_each_member's_sign": {"agree": 4, "disagree": 0}, "on_each_pair's_order": {"agree": 4, "disagree": 0, "too_close_to_tell": 2}, "mean_difference": -0.145, "mean_absolute_difference_as_percent_of_the_mean_size": 7.2, "mean_absolute_difference_in_changes_between_members_as_percent_of_their_mean_size": 10.3}, "PBEsol against r²SCAN+rVV10": {"on_each_member's_sign": {"agree": 4, "disagree": 0}, "on_each_pair's_order": {"agree": 4, "disagree": 0, "too_close_to_tell": 2}, "mean_difference": 0.03, "mean_absolute_difference_as_percent_of_the_mean_size": 1.5, "mean_absolute_difference_in_changes_between_members_as_percent_of_their_mean_size": 48.3}, "LDA against r²SCAN+rVV10": {"on_each_member's_sign": {"agree": 4, "disagree": 0}, "on_each_pair's_order": {"agree": 4, "disagree": 0, "too_close_to_tell": 2}, "mean_difference": 0.05, "mean_absolute_difference_as_percent_of_the_mean_size": 2.5, "mean_absolute_difference_in_changes_between_members_as_percent_of_their_mean_size": 41.4}, "HSE06 against r²SCAN+rVV10": {"on_each_member's_sign": {"agree": 4, "disagree": 0}, "on_each_pair's_order": {"agree": 4, "disagree": 0, "too_close_to_tell": 2}, "mean_difference": -0.0575, "mean_absolute_difference_as_percent_of_the_mean_size": 2.9, "mean_absolute_difference_in_changes_between_members_as_percent_of_their_mean_size": 29.3}}}, {"quantity": "the wurtzite phase's thickness coupling kt², in %", "methods_and_checks": ["DFT, for one domain at 0 K, from structures that the learned potential PET-MAD proposed. Each functional has its own relaxations. This quantity wasn't checked against measurements in GaN."], "members": [{"member": "n = 0 (Ga48N48)", "r²SCAN+rVV10": 1.6, "r²SCAN": 1.4, "PBEsol": 1.5, "LDA": 1.7, "HSE06": 1.6}, {"member": "n = 1 (Ga48N47As)", "r²SCAN+rVV10": 1.5, "r²SCAN": 1.2, "PBEsol": 1.3, "LDA": 1.5, "HSE06": 1.4}, {"member": "n = 2 (Ga48N46As2)", "r²SCAN+rVV10": 1.6, "r²SCAN": 1.4, "PBEsol": 1.5, "LDA": 1.7, "HSE06": 1.5}, {"member": "n = 4 (Ga48N44As4)", "r²SCAN+rVV10": 1.5, "r²SCAN": 1.2, "PBEsol": 1.4, "LDA": 1.5, "HSE06": 1.4}], "agreement": {"margin": 0.15, "all methods": {"on_each_member's_sign": {"agree": 4, "disagree": 0}, "on_each_pair's_order": {"agree": 0, "disagree": 0, "too_close_to_tell": 6}}, "r²SCAN against r²SCAN+rVV10": {"on_each_member's_sign": {"agree": 4, "disagree": 0}, "on_each_pair's_order": {"agree": 0, "disagree": 0, "too_close_to_tell": 6}, "mean_difference": -0.25, "mean_absolute_difference_as_percent_of_the_mean_size": 16.1, "mean_absolute_difference_in_changes_between_members_as_percent_of_their_mean_size": null}, "PBEsol against r²SCAN+rVV10": {"on_each_member's_sign": {"agree": 4, "disagree": 0}, "on_each_pair's_order": {"agree": 0, "disagree": 0, "too_close_to_tell": 6}, "mean_difference": -0.125, "mean_absolute_difference_as_percent_of_the_mean_size": 8.1, "mean_absolute_difference_in_changes_between_members_as_percent_of_their_mean_size": null}, "LDA against r²SCAN+rVV10": {"on_each_member's_sign": {"agree": 4, "disagree": 0}, "on_each_pair's_order": {"agree": 0, "disagree": 0, "too_close_to_tell": 6}, "mean_difference": 0.05, "mean_absolute_difference_as_percent_of_the_mean_size": 3.2, "mean_absolute_difference_in_changes_between_members_as_percent_of_their_mean_size": null}, "HSE06 against r²SCAN+rVV10": {"on_each_member's_sign": {"agree": 4, "disagree": 0}, "on_each_pair's_order": {"agree": 0, "disagree": 0, "too_close_to_tell": 6}, "mean_difference": -0.075, "mean_absolute_difference_as_percent_of_the_mean_size": 4.8, "mean_absolute_difference_in_changes_between_members_as_percent_of_their_mean_size": null}}}, {"quantity": "the wurtzite phase's C33, in GPa", "methods_and_checks": ["DFT, for one domain at 0 K, from structures that the learned potential PET-MAD proposed. Each functional has its own relaxations. Against measurements, the stiffness of stress-free cells in r²SCAN+rVV10 had errors of −2 to +5% (5 values) in GaN."], "members": [{"member": "n = 0 (Ga48N48)", "r²SCAN+rVV10": 404.0, "r²SCAN": 399.0, "PBEsol": 382.0, "LDA": 409.0, "HSE06": 401.0}, {"member": "n = 1 (Ga48N47As)", "r²SCAN+rVV10": 394.0, "r²SCAN": 389.0, "PBEsol": 372.0, "LDA": 398.0, "HSE06": 391.0}, {"member": "n = 2 (Ga48N46As2)", "r²SCAN+rVV10": 384.0, "r²SCAN": 379.0, "PBEsol": 363.0, "LDA": 389.0, "HSE06": 383.0}, {"member": "n = 4 (Ga48N44As4)", "r²SCAN+rVV10": 367.0, "r²SCAN": 362.0, "PBEsol": 346.0, "LDA": 371.0, "HSE06": 366.0}], "agreement": {"margin": 1.5, "all methods": {"on_each_member's_sign": {"agree": 4, "disagree": 0}, "on_each_pair's_order": {"agree": 6, "disagree": 0}}, "r²SCAN against r²SCAN+rVV10": {"on_each_member's_sign": {"agree": 4, "disagree": 0}, "on_each_pair's_order": {"agree": 6, "disagree": 0}, "mean_difference": -5.0, "mean_absolute_difference_as_percent_of_the_mean_size": 1.3, "mean_absolute_difference_in_changes_between_members_as_percent_of_their_mean_size": 0.0}, "PBEsol against r²SCAN+rVV10": {"on_each_member's_sign": {"agree": 4, "disagree": 0}, "on_each_pair's_order": {"agree": 6, "disagree": 0}, "mean_difference": -21.5, "mean_absolute_difference_as_percent_of_the_mean_size": 5.6, "mean_absolute_difference_in_changes_between_members_as_percent_of_their_mean_size": 3.3}, "LDA against r²SCAN+rVV10": {"on_each_member's_sign": {"agree": 4, "disagree": 0}, "on_each_pair's_order": {"agree": 6, "disagree": 0}, "mean_difference": 4.5, "mean_absolute_difference_as_percent_of_the_mean_size": 1.2, "mean_absolute_difference_in_changes_between_members_as_percent_of_their_mean_size": 3.3}, "HSE06 against r²SCAN+rVV10": {"on_each_member's_sign": {"agree": 4, "disagree": 0}, "on_each_pair's_order": {"agree": 6, "disagree": 0}, "mean_difference": -2.0, "mean_absolute_difference_as_percent_of_the_mean_size": 0.5, "mean_absolute_difference_in_changes_between_members_as_percent_of_their_mean_size": 6.6}}}]}